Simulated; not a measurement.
{"formula": "MnHf4N5", "space_group": "I4/m", "property": "Bader charges", "method": {"name": "r²SCAN, with Bader's analysis of the density", "program": "our DFT code", "known_error": "In our tests on over 100 crystals, our DFT code's and VASP's mean charges of an element differed by 0.01 e in the median, and by about 0.3 e at most, in perchlorates, where our DFT code's match a calculation with all the electrons."}, "notes": ["A Bader charge is not an oxidation state: in a salt it's usually smaller, and in an alloy it also counts how the atoms share the space.", "Our own script averages the atoms' charges, and gives any maximum of the density on a bond between two like atoms of a non-metal or metalloid to those atoms.", "Electrons between the atoms, as in an electride, count as an atom's unless the density has a maximum there.", "The values leave out spin–orbit coupling.", "The remaining notes are on the crystal's structure and ground state.", "r²SCAN can give a metal moments that are too large, or that the real one lacks, and can choose the wrong order."], "caution": "The crystal's structure or ground state is in some doubt; see the notes after the results.", "values": {"mean_charges_e": {"Mn": 1.25, "Hf": 2.13, "N": -1.96}, "mean_basin_volumes_Å3": {"Mn": 9.5, "Hf": 10.9, "N": 12.3}}, "structure": {"cell": {"a": 7.14, "c": 4.492}, "sites": [["Mn", "2a", 0, 0, 0], ["Hf", "8h", 0.2016, 0.3932, 0], ["N", "2b", 0, 0, 0.5], ["N", "8h", 0.0991, 0.6943, 0]], "relaxed_in": "r²SCAN", "starting_structure": "a calculated one from the Alexandria database"}, "ground_state": {"method": "r²SCAN", "program": "our DFT code", "energy_above_hull_meV_per_atom": 21, "magnetic_order": "antiferromagnetic"}, "notes_on_the_results": {"notes": ["The remaining notes are on the crystal's structure and ground state.", "The ground state's bands, in r²SCAN, touch or overlap only slightly, and that functional can close a real gap."]}, "run_times": {"this_property": ["Our DFT code, r²SCAN single point with Bader charges (40 atoms, 192 k-points, spin-polarised): 98 s on 16 vCPUs (AMD EPYC)."]}}